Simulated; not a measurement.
{"formula": "Y2CoRhO6", "space_group": "P2_1/c", "property": "Bader charges", "method": {"name": "r²SCAN+U (U = 2.3 eV on Co), with Bader's analysis of the density", "program": "our DFT code", "known_error": "In our tests on over 100 crystals, our DFT code's and VASP's mean charges of an element differed by 0.01 e in the median, and by about 0.3 e at most, in perchlorates, where our DFT code's match a calculation with all the electrons."}, "notes": ["A Bader charge is not an oxidation state: in a salt it's usually smaller, and in an alloy it also counts how the atoms share the space.", "Our own script averages the atoms' charges, and gives any maximum of the density on a bond between two like atoms of a non-metal or metalloid to those atoms.", "The remaining notes are on the crystal's structure and ground state.", "In a compound of low-spin Fe, Co or Ni without moments, the gap in r²SCAN+U can be too wide as well as too narrow."], "structure": {"cell": {"a": 5.185, "b": 5.59, "c": 9.139, "beta": 125.08}, "sites": [["Y", "4e", 0.2259, 0.0775, 0.7497], ["Co", "2a", 0, 0, 0], ["Rh", "2d", 0.5, 0, 0.5], ["O", "4e", 0.12, 0.2036, 0.4421], ["O", "4e", 0.2524, 0.6863, 0.4459], ["O", "4e", 0.3574, 0.0393, 0.2422]], "relaxed_in": "r²SCAN+U (U = 2.3 eV on Co)", "starting_structure": "a calculated one from the Alexandria database"}, "values": {"mean_charges_e": {"Y": 2.24, "Co": 1.49, "Rh": 1.31, "O": -1.21}, "mean_basin_volumes_Å3": {"Y": 11.6, "Co": 7.3, "Rh": 11.5, "O": 11.1}}, "ground_state": {"method": "r²SCAN+U", "program": "our DFT code", "energy_above_hull_meV_per_atom": 24, "magnetic_order": "none"}, "run_times": {"this_property": ["Our DFT code, r²SCAN+U single point with Bader charges (20 atoms, 200 k-points): 19 s on 16 vCPUs (AMD EPYC)."]}}